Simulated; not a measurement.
{"formula": "ScFe3Ge2", "space_group": "P6_3/mmc", "property": "relaxed structure and formation energy", "method": {"name": "r²SCAN", "program": "dft", "known_error": "On magnetic metals in our tests, it missed measured formation enthalpies by 0.08 eV per atom and volumes by 2% on average. Its competing phases and elements may have used any of our builds. Put on one zero, their energies agreed within 0.13 meV per atom in nine of ten, but about one magnetic run in fifty ended in another state."}, "notes": ["A learned potential took the relaxation's first steps, and DFT finished it. No distortion of lower symmetry was looked for, except any that an order of spins or orbitals brings, so the crystal may be unstable against one.", "The hull is built from a list of measured and predicted phases of these elements, in the same method. Most of those were relaxed by a learned potential and then loosely by DFT, which in a few left the potential's cell as it was.", "In our tests the cohesive energies of 22 transition metals missed by 0.4 eV per atom on average, and a compound carries its elements' errors in proportion.", "The states at the Fermi level are averaged over about 0.1 eV.", "A label such as Fe1 counts that element's sites, in the structure's order.", "The formation energy is relative to hcp Sc (ferromagnetic in r²SCAN, unlike the real metal; the moments lower that metal by about 40 meV per Sc atom), ferromagnetic bcc Fe and diamond Ge.", "Our list of phases has no other structure of this formula, so none was compared.", "r²SCAN puts the magnetic metals Cr, Fe and Co too low in energy beside many of their compounds, so one that has been made can seem unstable, most of all where that element is among its competing phases. In our tests, the formation energies of CoSb, Co₂P, Zr₂Co, HfCo₂, FeGe, FeSi and Cr₃Si lay about 0.1 to 0.2 eV per atom above measured ones, but those of Pt's alloys with Cr or Fe (CrPt₃, FePt, FePt₃ and Fe₃Pt) lay about as far below.", "r²SCAN can give a metal moments that are too large, or that the real one lacks, and can choose the wrong order."], "caution": "Some of these results are doubtful; see the notes after them.", "values": {"formation_energy_eV_per_atom": -0.306, "energy_above_hull_meV_per_atom": 42, "cohesive_energy_eV_per_atom": 4.6, "band_gap_eV": 0.0, "states_at_fermi_level_per_eV_per_atom": 0.6, "unenhanced_sommerfeld_coefficient_mJ_per_K2_per_mol_of_atoms": 1.4, "density_g_per_cm3": 6.71, "volume_Å3_per_atom": 14.75, "magnetic_order": "ferromagnetic", "kind_of_order_is_decided_in_this_method": false, "net_moment_μB_per_formula_unit": 6.63, "dimensions_of_bonding": 3, "is_polar": false, "nearest_neighbours_Å": {"Fe–Ge": 2.39, "Fe–Fe": 2.48, "Sc–Ge": 2.83}, "neighbours": {"Sc": "6 Ge at 2.83 Å and 8 Fe (2 at 3.21 and 6 at 3.24 Å)", "Fe1": "6 Fe at 2.48 Å, 6 Ge at 2.78 Å and 2 Sc at 3.21 Å", "Fe2": "4 Ge (3 at 2.39 and 1 at 2.48 Å), 3 Fe at 2.48 Å and 3 Sc at 3.24 Å [3 more Fe at 2.95 Å]", "Ge": "7 Fe (3 at 2.39, 1 at 2.48 and 3 at 2.78 Å) and 3 Sc at 2.83 Å"}, "shortest_distances_of_other_pairs_Å": {"Ge–Ge": 3.29, "Sc–Sc": 3.99}, "lowest_mixture_of_other_formulas": [{"formula": "Fe3Ge", "space_group": "Pm-3m", "share_of_atoms": 0.667, "formation_energy_eV_per_atom": -0.075, "structure_is_from": "the Materials Project"}, {"formula": "ScGe", "space_group": "Cmcm", "share_of_atoms": 0.333, "formation_energy_eV_per_atom": -0.895, "structure_is_from": "the Materials Project"}], "energy_above_that_mixture_meV_per_atom": 42}, "structure": {"cell": {"a": 3.993, "c": 12.822}, "sites": [["Sc", "2b", 0, 0, 0.25], ["Fe", "2a", 0, 0, 0], ["Fe", "4f", "1/3", "2/3", 0.072], ["Ge", "4f", "1/3", "2/3", 0.6217]], "relaxed_in": "r²SCAN", "before_relaxation": {"source": "a calculated one from the Alexandria database", "space_group": "P6_3/mmc", "cell": {"a": 3.988, "c": 12.549}, "sites": [["Sc", "2b", 0, 0, 0.25], ["Fe", "2a", 0, 0, 0], ["Fe", "4f", "1/3", "2/3", 0.0699], ["Ge", "4f", "1/3", "2/3", 0.6229]]}}, "notes_on_the_results": {"notes": ["The relaxed crystal is itself among the listed phases, one from Alexandria.", "The magnetic order is undecided, since the lowest states are too close to rank with confidence."]}, "run_times": {"relaxation_and_ground_state": ["The learned potential PET-OMat, first guess at the structure, which DFT may not use (12 atoms): 14 s on 4 vCPUs (AMD EPYC).", "r²SCAN single point, 21 runs (12 atoms): from 10 s (300 k-points, light settings) to 41 s (300 k-points, spin-polarised, light settings) on 4 vCPUs (AMD EPYC), summing to 8.2 min.", "r²SCAN single point, 9 runs (spin-polarised): from 10 s (12 atoms, 300 k-points, light settings) to 50 s (48 atoms, 108 k-points, light settings) on 16 vCPUs, summing to 3.7 min.", "r²SCAN relaxation, 5 runs (spin-polarised): from 14 s (12 atoms, 300 k-points, 6 steps) to 98 s (48 atoms, 72 k-points, 6 steps) on 16 vCPUs (AMD EPYC), summing to 3.5 min.", "r²SCAN single point with band energies (12 atoms, 588 k-points, bands at 123 k-points, spin-polarised): 24 s on 16 vCPUs (AMD EPYC).", "Together these used 2.6 vCPU-hours."]}}